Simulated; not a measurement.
{"formula": "Tl2Cu2SnS4", "space_group": "Ibam", "property": "Mössbauer parameters", "of": {"nucleus": "119Sn"}, "method": {"name": "r²SCAN", "program": "dft", "known_error": "In our tests its isomer shifts missed 27 measured ones by 0.12 mm/s on average, and its splittings were typically a quarter off, and too large for tin(II)."}, "notes": ["The parameters are for atoms at rest. Velocities are for the γ ray of 23.87 keV. The splitting has the sign of eQVzz, for the excited level's tabulated quadrupole moment Q of −132 mb (Stone, IAEA, INDC(NDS)-0833, 2021).", "The isomer shift is against CaSnO₃ or SnO₂, from the density at the nucleus by a straight line that is fitted to the measured shifts of 27 sites. How well it ranks similar crystals hasn't been tested.", "Spin–orbit coupling is left out, which can move the gradients at and beside Tl and Sn. In our tests it moved some heavy elements' by next to nothing, and Bi's in Bi₂Se₃ by over half.", "The remaining notes are on the crystal's structure and ground state.", "r²SCAN puts Cu's and Ag's filled d levels too high, so such a compound's gap is typically 0.6 to 1.1 eV too narrow, and can close.", "With spin–orbit coupling a gap in r²SCAN is usually too narrow, so it needn't be nearer the real one than the gap without."], "values": {"sites": {"Sn": {"isomer_shift_mm_per_s": 1.47, "quadrupole_splitting_mm_per_s": -0.38, "Vzz_1e21_V_per_m2": 4.56, "asymmetry": 0.14, "Vzz_axis": "along a"}}}, "structure": {"cell": {"a": 5.29, "b": 11.503, "c": 13.614}, "sites": [["Tl", "8j", 0.2364, 0.3789, 0], ["Cu", "8g", 0, 0.2748, 0.25], ["Sn", "4a", 0, 0, 0.25], ["S", "16k", 0.2328, 0.1308, 0.1448]], "relaxed_in": "r²SCAN", "starting_structure": "a measured one from the Crystallography Open Database"}, "ground_state": {"method": "r²SCAN", "program": "dft", "energy_above_hull_meV_per_atom": 35, "magnetic_order": "none"}, "notes_on_the_results": {"notes": ["By Löwdin's projections, Sn's valence shell holds 1.19 s and 2.01 p electrons, of which the p orbital along the axis of Vzz holds 0.65 electrons, and the two across it 0.68 each on average. These counts move charge from anions to cations, so they compare only between sites with like neighbours, and to about 0.03 electron. In our tests an imbalance of under 0.2 electron followed the gradient poorly. In a few test crystals an s electron was worth about +3.6 mm/s of shift, and a p electron −0.4."]}, "run_times": {"this_property": ["r²SCAN single point with electric field gradients (18 atoms, 135 k-points): 13 s on 16 vCPUs (AMD EPYC).", "r²SCAN single point (18 atoms, 135 k-points): 19 s on 16 vCPUs (AMD EPYC).", "Together these used 8.5 vCPU-minutes."]}}